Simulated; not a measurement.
{"formula": "Sr4SbAsO", "space_group": "I4mm", "property": "point defect", "of": {"defect": "C on As's site"}, "method": {"name": "HSE06 supercell at one k-point, with the atoms held where r²SCAN+rVV10 left them after a search in PBEsol, and corrected for its size", "program": "VASP 6.6.1, with our DFT code for the band gap and the permittivities, and pydefect 0.10.1 for the correction"}, "notes": ["Charges from +3 to −1 were calculated, in a supercell of 56 atoms whose images lie 9.7 Å apart. There, at one mean-value k-point, away from Γ, VASP relaxed 19 defect structures with PBEsol, and then, with r²SCAN+rVV10, the best at each charge that the defect held. A relaxation stops, often at its first step in the second functional, once it is predicted to gain under 4 meV more in the first or 8 meV in the second, and that gain is counted. One that runs out of steps may have up to 50 meV left. The size correction (after Kumagai and Oba) uses a static permittivity of 14 to 21 by axis.", "Each charge's spin was chosen at a k-point that splits degenerate levels, and in PBEsol unless another came close there, so a higher one may be the true one. Only the nearest neighbours are listed, so longer bonds may be left out.", "The remaining notes are on the crystal's structure and ground state.", "The gap in r²SCAN+rVV10 is typically 20 to 30% too narrow, by our tests.", "With spin–orbit coupling a gap in r²SCAN+rVV10 is usually too narrow, so it needn't be nearer the real one than the gap without."], "caution": "Some of these results are doubtful; see the notes after them.", "structure": {"cell": {"a": 4.871, "c": 17.063}, "sites": [["Sr", "2a", 0, 0, 0], ["Sr", "2a", 0, 0, 0.3498], ["Sr", "4b", 0, 0.5, 0.1608], ["Sb", "2a", 0, 0, 0.8039], ["As", "2a", 0, 0, 0.5317], ["O", "2a", 0, 0, 0.1465]], "relaxed_in": "r²SCAN+rVV10", "starting_structure": "a calculated one, made by putting other elements into a structure from the Materials Project or the Crystallography Open Database and relaxing it with the learned potential PET-OMat"}, "values": {"host_band_gap_eV": 1.74, "stable_charges": [2, 1, 0, -1], "transition_levels": [{"charges": "+2/+1", "above_valence_band_eV": 0.03, "below_conduction_band_eV": 1.71}, {"charges": "+1/0", "above_valence_band_eV": 0.56, "below_conduction_band_eV": 1.18}, {"charges": "0/-1", "above_valence_band_eV": 1.0, "below_conduction_band_eV": 0.74}]}, "ground_state": {"method": "r²SCAN+rVV10", "program": "our DFT code", "energy_above_hull_meV_per_atom": 0, "magnetic_order": "none"}, "notes_on_the_results": {"notes": ["VASP then ran HSE06 on four of the defect's structures and on the perfect cell, with the atoms held. Those are the states that were stable in r²SCAN or might become so, and the hybrid hasn't tested any other charge. The valence-band top is the perfect cell's highest level, moved by r²SCAN's step from its k-point to the true top, and the gap of 1.7 eV is HSE06's by our DFT code. These values leave out spin–orbit coupling, which narrows the ground state's gap by 0.13 eV.", "As the Fermi level rises through the gap, the defect's charge goes from +2 to +1, then 0, then −1. (+2/+1) lies 0.03 eV above the valence-band top and 1.71 eV below the conduction-band bottom. (+1/0) lies 0.56 eV above the valence-band top and 1.18 eV below the conduction-band bottom. (0/−1) lies 1.00 eV above the valence-band top and 0.74 eV below the conduction-band bottom.", "Counting from the valence-band top, the study from r²SCAN+rVV10's energies, in the same gap, has (+2/+1) at 0.02 eV; (+1/0) at 0.42 eV; (0/−1) at 0.94 eV.", "At a charge of −1, it has 5 Sr at 2.71 to 2.79 Å, where As had 9 Sr at 3.11 to 3.49 Å (of which 4 Sr are now 3.69 to 3.76 Å away), and lies 0.4 Å off the site, and one Sr atom has moved 0.8 Å towards the defect's site. At a charge of 0, with one unpaired electron and 76% of the atoms' spin on one C, it has 6 Sr at 2.68 to 3.68 Å, where As had 9 Sr at 3.11 to 3.49 Å (of which 3 Sr are now 3.73 to 3.77 Å away). At a charge of +1, with two unpaired electrons and 84% of the atoms' spin on one C, it has 6 Sr at 2.97 to 3.65 Å, where As had 9 Sr at 3.11 to 3.49 Å (of which 3 Sr are now 3.80 to 3.87 Å away), and lies 0.3 Å off the site. At a charge of +2, with three unpaired electrons and 83% of the atoms' spin on one C, it has 5 Sr at 3.06 to 3.49 Å, where As had 9 Sr at 3.11 to 3.49 Å (of which 4 Sr are now 3.84 Å away), and lies 0.4 Å off the site.", "That near the valence-band top, and at so high a charge, (+2/+1) may not lie in the gap at all, given the error of the correction for the cell's size."], "on_the_method": {"known_error": "Only two deep acceptors' levels were checked, which were 0.06 and 0.13 eV deeper than measured."}}, "run_times": {"this_property": ["Our DFT code, r²SCAN single point, 2 runs (7 atoms): 9 s (75 k-points) and 14 s (243 k-points) on 4 vCPUs (AMD EPYC).", "Our DFT code, r²SCAN single point with band energies, 6 runs (7 atoms, 75 k-points): from 7 s (bands at 6 k-points) to 19 s (bands at 50 k-points) on 4 vCPUs (AMD EPYC), summing to 62 s.", "Our DFT code, HSE06 single point (7 atoms, 72 k-points): 33 s on 16 vCPUs (AMD EPYC).", "Our DFT code, r²SCAN single point with band energies (7 atoms, 147 k-points, bands at 4 k-points): 13 s on 4 vCPUs (Intel Xeon).", "Our DFT code, r²SCAN DFPT Γ-point phonons, permittivity and Born charges with their ground state (7 atoms, 72 k-points, 576-point k-mesh for the density and further k-points of its own for the field's response): 1.9 min on 16 vCPUs (Intel Xeon).", "pydefect, finite-size charge corrections, 23 runs: 2 to 3 s each on 4 vCPUs, summing to 51 s.", "Its runs, timed or not, include those on the perfect crystal, and the semilocal search for the defect's structures."]}}